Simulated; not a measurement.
{"formula": "Y3Mg2Ag3", "space_group": "Immm", "property": "Bader charges", "method": {"name": "r²SCAN, with Bader's analysis of the density", "program": "our DFT code", "known_error": "In our tests on over 100 crystals, our DFT code's and VASP's mean charges of an element differed by 0.01 e in the median, and by about 0.3 e at most, in perchlorates, where our DFT code's match a calculation with all the electrons."}, "notes": ["Sites are numbered by element in the order of the structure's list, and are given only where an element's atoms differ by 0.05 e or more.", "A Bader charge is not an oxidation state: in a salt it's usually smaller, and in an alloy it also counts how the atoms share the space.", "Our own script averages the atoms' charges, and gives any maximum of the density on a bond between two like atoms of a non-metal or metalloid to those atoms.", "Electrons between the atoms, as in an electride, count as an atom's unless the density has a maximum there."], "structure": {"cell": {"a": 3.564, "b": 5.166, "c": 20.571}, "sites": [["Y", "2a", 0, 0, 0], ["Y", "4j", 0.5, 0, 0.3773], ["Mg", "4i", 0, 0, 0.2347], ["Ag", "2c", 0.5, 0.5, 0], ["Ag", "4j", 0.5, 0, 0.1266]], "relaxed_in": "r²SCAN", "starting_structure": "a calculated one from the Alexandria database"}, "values": {"mean_charges_e": {"Y": 1.51, "Mg": 0.5, "Ag": -1.84}, "charges_of_unlike_sites_e": {"Y1": 1.6, "Y2": 1.46, "Ag1": -1.6, "Ag2": -1.96}, "mean_basin_volumes_Å3": {"Y": 18.2, "Mg": 18.0, "Ag": 33.0}}, "ground_state": {"method": "r²SCAN", "program": "our DFT code", "energy_above_hull_meV_per_atom": 70, "magnetic_order": "none"}, "run_times": {"this_property": ["Our DFT code, r²SCAN single point with Bader charges (8 atoms, 512 k-points): 32 s on 4 vCPUs (AMD EPYC)."]}}